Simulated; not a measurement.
{"formula": "MnI2", "space_group": "P-3m1", "property": "relaxed structure and ground state", "method": {"name": "rVV10", "program": "VASP 6.6.1", "in_general": "The crystal is relaxed with density functional theory in VASP, a plane-wave PAW code, using rVV10, a nonlocal van der Waals functional, with spin. DFT starts from a learned potential's guess (PET-MAD or PET-OMat) where that lies near the starting structure, and from the starting structure too where the guess goes far. A few collinear magnetic orders are tried wherever a moment survives, and the relaxation keeps the starting symmetry unless such an order lowers it. All this is at 0 K, for perfectly ordered crystals, without zero-point energy, spin–orbit coupling or a Hubbard U. VASP gives the energies, forces and stresses, and our own optimiser moves the atoms and the cell, with the stress corrected for the finite cutoff.", "caveats": ["Spin–orbit coupling, which is left out, may narrow this gap. In our tests on 207 iodides, pooled over methods from PBE and r²SCAN to hybrids and G₀W₀, it took 0.2 eV off the gap in the median, and up to 0.5.", "This functional's exchange is a GGA's, which makes a magnetic insulator's gap far too narrow, or closes it. In our test rev-vdW-DF2 gave NiCl₂ 1.0 eV, where HSE06 gave 4.2."]}, "notes": ["This functional's exchange is a GGA's, which makes a magnetic insulator's gap far too narrow, or closes it. In our test rev-vdW-DF2 gave NiCl₂ 1.0 eV, where HSE06 gave 4.2."], "caution": "Some of these results are doubtful; see the notes after them.", "structure": {"cell": {"a": 4.152, "c": 6.75}, "sites": [["Mn", "1a", 0, 0, 0], ["I", "2d", "1/3", "2/3", 0.2473]], "relaxed_in": "rVV10", "starting_structure": "a calculated one from the Materials Project", "before_relaxation": {"space_group": "P-3m1", "cell": {"a": 4.169, "c": 7.146}, "sites": [["Mn", "1a", 0, 0, 0], ["I", "2d", "1/3", "2/3", 0.2309]]}}, "values": {"volume_Å3_per_atom": 33.6, "density_g_per_cm3": 5.09, "formation_energy_eV_per_atom": -0.369, "band_gap_eV": 1.43, "least_direct_gap_eV": 1.47, "magnetic_order": "antiferromagnetic", "net_spin_moment_μB_per_formula_unit": 0.0, "largest_atomic_spin_moment_μB": 4.39}, "measured": ["Measured at an unlisted temperature: a = 4.160 Å and c = 6.820 Å (Wyckoff, Crystal Structures, volume 1, 1963; COD 9009110). The relaxed volume is 1.4% smaller. Only the cell is compared, since that entry's coordinates are uncertain."], "notes_on_the_results": {"notes": ["Relaxed MnI₂: space group P-3m1, 3 atoms in the primitive cell, 33.60 Å³ per atom, 5.09 g/cm³", "Neighbours: Mn has 6 I at 2.92 Å [MnI₆ octahedron]. I has 3 Mn at 2.92 Å.", "The strongest bonds, judged by their lengths, form layers, and the shortest contact between those is I–I at 4.17 Å.", "Formation energy: −0.369 eV per atom, from antiferromagnetic γ-Mn (space group I4/mmm, not its usual form) and solid I₂ (space group Cmce).", "Magnetism: antiferromagnetic, with no net moment. Spins are opposed in 2/3 of the Mn–Mn pairs at 4.15 Å. The moments within atomic spheres, whose radii are about 0.4 of each atom's shortest bond and so grow with it, are Mn ±4.39 μB.", "This is the lowest state found from six collinear starts. On the structure relaxed from parallel spins, rougher runs with fewer k-points give the states these energies in meV per Mn, by the share of Mn–Mn pairs that are opposed: this order (2/3 at 4.17 Å, all at 6.77 Å and 1/3 at 7.21 Å), −25; 2/3 at 4.17 Å, none at 6.77 Å and 1/3 at 7.21 Å, −25; 2/3 at 4.17 Å, none at 6.77 Å and 2/3 at 7.21 Å, −23; 2/3 at 4.17 Å, all at 6.77 Å and 2/3 at 7.21 Å, −21; parallel, 0. With each relaxed and with the full k-points, this state lies 26 meV per Mn below parallel spins. The list leaves out further states, from −7.6 up.", "By our own fit to the orders' energies, the Mn–Mn pairs at 4.17 Å favour opposed spins, yet this order has 1/3 of them parallel. So a non-collinear order, which this search leaves out, is likely to be lower.", "This order strains the crystal by up to 0.3% and shifts atoms by up to 0.02 Å, which is averaged out in the structure above.", "Band gap (rVV10): 1.43 eV, indirect. The least direct gap is 1.47 eV. That is in the zone of the magnetic cell, which is 4 times as large as the crystal's primitive cell and folds its bands. Spin–orbit coupling, which is left out, may narrow this gap. In our tests on 207 iodides, pooled over methods from PBE and r²SCAN to hybrids and G₀W₀, it took 0.2 eV off the gap in the median, and up to 0.5."]}, "run_times": {"this_calculation": ["VASP, rVV10 single point, 10 runs (spin-polarised, light settings): from 19 s (3 atoms, 75 k-points) to 2.0 min (12 atoms, 48 k-points) on 16 vCPUs, summing to 7.7 min.", "The learned potential PET-OMat, finite-difference Hessian to precondition DFT's relaxation, 7 runs: from 8 s to 9 s (both of those: 3 atoms) on 4 vCPUs (Intel Xeon), summing to 57 s.", "VASP, rVV10 relaxation, 7 runs (spin-polarised): from 94 s (3 atoms, 75 k-points, 3 steps) to 14 min (12 atoms, 72 k-points, 3 steps) on 16 vCPUs, summing to 37 min.", "VASP, rVV10 single point with band energies (12 atoms, 72 k-points, bands at 163 k-points, spin-polarised): 17 min on 16 vCPUs (AMD EPYC).", "Together these used 16 vCPU-hours."]}}